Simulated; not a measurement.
{"formula": "V2Pd9In", "space_group": "P4/mmm", "property": "magnetocrystalline anisotropy and orbital moments", "method": {"name": "r²SCAN with spin–orbit coupling, in the projected form, by second variation, summed by tetrahedra", "program": "dft", "known_error": "On 20 ferromagnetic metals in our tests, given their measured structures and orders, it had the measured easy direction for 16 and the anisotropy constant within a factor of two for 10, but another order can reverse its sign. r²SCAN has no unique form for spins that can tilt. On 60 random magnets with small cells, in the DFT code but with smearing, older PAW data and coarser k-meshes, the spin–orbit part in its multicollinear form, which we trust less, differed from the projected form's by a median of 21%, and had the other sign for 6. In the projected form, second variation came within 10% of self-consistent runs for 56 of the 58 of those that had both."}, "notes": ["The anisotropy is for 0 K, and includes the dipolar energy. We haven't tested the orbital moments against measurements.", "The remaining notes are on the crystal's structure and ground state.", "r²SCAN can give a metal moments that are too large, or that the real one lacks, and can choose the wrong order."], "values": {"anisotropy_constant_MJ_per_m3": -0.19, "anisotropy_energy_meV_per_magnetic_atom": -0.11, "easy_plane_at_right_angles_to": "c", "direction_is_clear_of_the_k_point_error": true, "orbital_moments_μB": {"spins along c": {"V": 0.003}, "spins along a": {"V": 0.007}}}, "structure": {"cell": {"a": 3.904, "c": 11.825}, "sites": [["V", "2g", 0, 0, 0.3326], ["Pd", "1c", 0.5, 0.5, 0], ["Pd", "2e", 0, 0.5, 0.5], ["Pd", "2h", 0.5, 0.5, 0.3381], ["Pd", "4i", 0, 0.5, 0.1769], ["In", "1a", 0, 0, 0]], "relaxed_in": "r²SCAN", "starting_structure": "a calculated one from the Alexandria database"}, "ground_state": {"method": "r²SCAN", "program": "dft", "energy_above_hull_meV_per_atom": 2, "magnetic_order": "antiferromagnetic"}, "notes_on_the_results": {"notes": ["In the calculated order, spins are opposed in all of the V–V pairs at 3.90 Å and in all at 3.96 Å. The real crystal's pattern can be another.", "Spin–orbit coupling is added to the collinear state by second variation. In r²SCAN the spin moments within atomic spheres are V ±1.66 μB.", "The spins lie in the plane at right angles to c. Along c they cost 0.107 meV per magnetic atom more, so K = −0.191 MJ/m³, to within about 0.016 from the k-points and how they are summed.", "In meV per magnetic atom, the energy along a less that along c is made of −0.098 from spin–orbit coupling in second variation with smearing, −0.012 from removing the smearing and +0.003 from the dipolar fields between the atoms (without a sample's shape). Half the change in each element's spin–orbit energy is V −0.004, Pd −0.093, In −0.003. That splits what two elements cause together equally between them, and would add up to the first part if second order were exact.", "Orbital moments are means over a site's atoms, projected on orthogonalised (Löwdin) atomic orbitals, in second variation, and positive where parallel to the atom's spin.", "The dipolar part is summed over the spin density of the run without spin–orbit coupling. It leaves out each atom's field on itself, taking an atom to be all the points that lie nearest to it.", "In its projected form, r²SCAN sees the spin density only along the direction that is being tested, so a tilt of the spins away from that direction has no exchange field.", "The finest k-mesh has 1,024 points. The directions' energies are summed on it by tetrahedra, which have no smearing but converge more slowly with the k-mesh. The density, the spin and orbital moments and the elements' shares have a Gaussian smearing of 0.1 eV. The PAW data and the cutoff, of 429 eV, are the defaults of the DFT code."]}, "run_times": {"this_property": ["r²SCAN single point (24 atoms, 128 k-points, spin-polarised): 48 s on 8 vCPUs (Intel Xeon).", "NumPy and SciPy, dipolar sum over the spin density: 12 s on 8 vCPUs (Intel Xeon).", "r²SCAN single point with force-theorem magnetic anisotropy, continued from the converged state, 2 runs (24 atoms, 128 k-points, spin-polarised): 2.3 min and 7.1 min (1,024-point k-mesh for the non-self-consistent bands) on 8 vCPUs (Intel Xeon).", "Together these used 83 vCPU-minutes."]}}